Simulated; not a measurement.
{"formula": "Ru2TaGe", "space_group": "I4/mmm", "property": "Mössbauer parameters", "of": {"nucleus": "99Ru"}, "method": {"name": "r²SCAN", "program": "dft", "known_error": "In our tests its isomer shifts missed 11 measured ones by 0.06 mm/s on average, of a range of 1.9."}, "notes": ["The parameters are for atoms at rest. Velocities are for the γ ray of 89.4 keV. The coupling is eQVzz, for the excited level's tabulated quadrupole moment Q of +231 mb (Stone, IAEA, INDC(NDS)-0833, 2021).", "The hyperfine field rests on the calculated magnetic order, leaves out its orbital and dipolar parts, which can be as large, and isn't given as a value. In our tests on two oxides, with parallel spins, it was 0.9 and 2.9 times the measured one.", "The isomer shift is against Ru metal, from the density at the nucleus by a straight line that is fitted to the measured shifts of 11 sites. Four of those are complex ions, which we calculated in salts of our own choice. We haven't compared this nucleus's calculated couplings with measured ones.", "Spin–orbit coupling is left out, which can move the gradients at and beside Ta. In our tests it moved some heavy elements' by next to nothing, and Bi's in Bi₂Se₃ by over half.", "The gradients are those of the magnetic state, whose order, uneven filling of the orbitals or slight distortion can give a site a gradient or an asymmetry that the structure's symmetry forbids.", "The remaining notes are on the crystal's structure and ground state.", "The magnetic orders were compared without spin–orbit coupling, which is strong on Ru, and can change which is lowest.", "r²SCAN can give a metal moments that are too large, or that the real one lacks, and can choose the wrong order."], "caution": "The crystal's structure or ground state is in some doubt; see the notes after the results.", "values": {"sites": {"Ru": {"isomer_shift_mm_per_s": -0.47, "quadrupole_coupling_mm_per_s": -0.01, "Vzz_1e21_V_per_m2": -0.074, "asymmetry": 0, "Vzz_axis": "along c (towards a neighbouring Ru)", "contact_hyperfine_field_T": null}}}, "structure": {"cell": {"a": 4.445, "c": 5.963}, "sites": [["Ru", "4d", 0, 0.5, 0.25], ["Ta", "2a", 0, 0, 0], ["Ge", "2b", 0, 0, 0.5]], "relaxed_in": "r²SCAN", "starting_structure": "a calculated one from the Materials Project"}, "ground_state": {"method": "r²SCAN", "program": "dft", "energy_above_hull_meV_per_atom": 77, "magnetic_order": "ferromagnetic", "kind_of_order_is_decided_in_this_method": false}, "notes_on_the_results": {"notes": ["At Ru the calculation gives a contact hyperfine field of +5.2 T, counted as positive along the crystal's net spin moment.", "By Löwdin's projections, Ru's d orbitals hold 7.48 electrons, and dxy + dx²−y² − (dxz + dyz)/2 − dz² is +0.06, with z along the axis of Vzz. These counts move charge from anions to cations, so they compare only between sites with like neighbours, and to about 0.03 electron. A positive imbalance makes Vzz more positive, but uneven p orbitals, which aren't counted, often outweigh it.", "The remaining notes are on the crystal's structure and ground state.", "The crystal's relaxation began in space group Fm-3m with 4 atoms in the primitive cell, and didn't keep that symmetry.", "Another structure of this formula, one from OQMD in space group I4/mmm too, with much the same sites, lies 44 meV per atom below the crystal.", "The magnetic order is undecided, since the lowest states are too close to rank with confidence."]}, "run_times": {"this_property": ["r²SCAN single point with electric field gradients, 2 runs (8 atoms, spin-polarised): 35 s (1,568 k-points) and 53 s (3,240 k-points) on 16 vCPUs (AMD EPYC).", "r²SCAN single point (8 atoms, 2,048 k-points, spin-polarised): 47 s on 16 vCPUs (AMD EPYC).", "Together these used 36 vCPU-minutes."]}}